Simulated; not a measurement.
{"formula": "Rh7Ir5", "space_group": "Cmmm", "property": "optical response and colour of a metal", "method": {"name": "r²SCAN", "program": "dft", "known_error": "In our tests on 21 metals, its reflectance near 633 nm missed the measured one by 4 percentage points in the median, but by 19 to 28 in copper, TiN and AuAl₂, and in an earlier test by 38 in VN."}, "notes": ["The spectrum is that of independent particles, without local fields or spin–orbit coupling. The free electrons' damping isn't calculated, but taken as 0.1 eV. The transitions between bands are smeared by 0.1 eV, and their lifetimes, which would smooth peaks and dips, are left out.", "A reflectance is a flat surface's at normal incidence, and the colour is that of its mirror reflection in daylight. They and ε are means over polarisations. The film is free-standing and has that mean ε, and the sunlight is AM1.5G. The sphere is far smaller than the wavelength, and a value for a range is a mean over photon energy.", "The lowest plasmon is taken as the first energy at which ε₁ rises through zero with an ε₂ under 2, or under 5 if that zero is sharp."], "structure": {"cell": {"a": 5.397, "b": 16.198, "c": 3.819}, "sites": [["Rh", "2a", 0, 0, 0], ["Rh", "4i", 0, 0.1679, 0], ["Rh", "8q", 0.2485, 0.4171, 0.5], ["Ir", "2b", 0.5, 0, 0], ["Ir", "4f", 0.25, 0.25, 0.5], ["Ir", "4i", 0, 0.3341, 0]], "relaxed_in": "r²SCAN", "starting_structure": "a calculated one from the Alexandria database"}, "values": {"unscreened_plasma_energy_of_free_electrons_eV": 8.18, "least_unscreened_plasma_energy_over_polarisations_eV": 7.95, "polarisation_of_plasmon_and_onset": "none, as they are those of the mean ε", "lowest_plasmon_eV": null, "interband_onset_eV": null, "reflectance_percent": {"450 nm": 78, "550 nm": 80, "633 nm": 80, "650 nm": 80}, "permittivity_at_633_nm": {"ε1": -34, "ε2": 38}, "interband_ε2": {"0.5 eV": 138, "0.75 eV": 76, "1 eV": 56, "1.25 eV": 49, "1.5 eV": 47, "2 eV": 36, "3 eV": 16, "5 eV": 4.0}, "plasmonic_quality_−ε1/ε2_at_633_nm": 0.88, "colour_CIELAB": {"L*": 92, "a*": -1, "b*": 2, "C*": 2}, "sunlight_absorbed_by_an_opaque_piece_percent": 18, "daylight_through_a_10_nm_film_percent": 9, "width_of_hyperbolic_range_eV": 0.0, "absorption_of_a_small_sphere_in_water_um2_per_um3": {"400 to 700 nm": 6.4, "700 to 1350 nm": 1.6}, "mean_interband_ε2_from_800_to_2500_nm": 66}, "ground_state": {"method": "r²SCAN", "program": "dft", "energy_above_hull_meV_per_atom": 4, "magnetic_order": "none"}, "notes_on_the_results": {"notes": ["The free electrons' plasma energy is 8.18 eV (8.4 along a, 8.2 along b and 8.0 along c). The mean ε₁ first rises through zero at 8.97 eV, but with an ε₂ of 2.0 that is too damped to count as a plasmon. With such a loss a zero counts only if its width is under a fifth of its energy, and this one's width is 2.78 eV. The mean ε has no plasmon up to 24 eV.", "The mean ε₂ of the transitions between bands is already over 1 at 0.3 eV, the lowest energy that is looked at, so no onset is given.", "The absorption of a small sphere of it in water has no strong, clear peak between 0.5 and 5 eV, but rises to 67 μm² per μm³ by 5 eV. The sphere's plasmon needs ε₁ near −3.5 and a small ε₂."]}, "run_times": {"this_property": ["r²SCAN single point with independent-particle optics (12 atoms, 360 k-points, 180-point k-mesh for the optics, 218 bands, k·p interpolation between the k-points): 6.3 min on 4 vCPUs (Intel Xeon)."]}}